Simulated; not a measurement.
{"formula": "Bi6CdO4(PO4)4", "space_group": "P-1", "property": "electric field gradients and quadrupole couplings", "method": {"name": "r²SCAN", "program": "dft", "known_error": "In our tests on 74 crystals, 83 quadrupole couplings of various elements lay typically 10% from the measured ones, and within 25% four times in five, though small ones can be far off."}, "notes": ["The gradients are for atoms at rest. Vzz is the tensor's principal value of largest size. A coupling is the size of eQVzz/h, for the isotope's tabulated quadrupole moment Q (Stone, IAEA, INDC(NDS)-0833, 2021, and for Bi arXiv:2503.19488). A site's number counts its element's sites in the structure's order. The gradients are calculated with harder PAW data than usual, which can change the gradients at elements other than Bi by about a tenth.", "Spin–orbit coupling is left out, which can move the gradients at and beside Bi. In our tests it moved some heavy elements' by next to nothing, and Bi's in Bi₂Se₃ by over half.", "The remaining notes are on the crystal's structure and ground state.", "With spin–orbit coupling a gap in r²SCAN is usually too narrow, so it needn't be nearer the real one than the gap without."], "caution": "Some of these results are doubtful; see the notes after them.", "values": {"sites": {"Bi1": {"Vzz_1e21_V_per_m2": -70.0, "asymmetry": 0.36, "Vzz_axis": "towards a neighbouring O", "isotope": "209Bi", "quadrupole_coupling_size_MHz": 714, "highest_NQR_line_MHz": 118}, "Bi2": {"Vzz_1e21_V_per_m2": -46.7, "asymmetry": 0.31, "Vzz_axis": "at 18° to its shortest bond (to O)", "isotope": "209Bi", "quadrupole_coupling_size_MHz": 477, "highest_NQR_line_MHz": 78.9}, "Bi3": {"Vzz_1e21_V_per_m2": -35.3, "asymmetry": 0.32, "Vzz_axis": "at 17° to its shortest bond (to O)", "isotope": "209Bi", "quadrupole_coupling_size_MHz": 360, "highest_NQR_line_MHz": 59.6}, "Cd": {"Vzz_1e21_V_per_m2": 9.56, "asymmetry": 0.91}, "P1": {"Vzz_1e21_V_per_m2": 0.66, "asymmetry": 0.27}, "P2": {"Vzz_1e21_V_per_m2": -1.12, "asymmetry": 0.35}, "O1": {"Vzz_1e21_V_per_m2": 8.12, "asymmetry": 0.64, "isotope": "17O", "quadrupole_coupling_size_MHz": 5.02, "highest_NQR_line_MHz": 1.41}, "O2": {"Vzz_1e21_V_per_m2": 8.35, "asymmetry": 0.72, "isotope": "17O", "quadrupole_coupling_size_MHz": 5.17, "highest_NQR_line_MHz": 1.43}, "O3": {"Vzz_1e21_V_per_m2": 7.91, "asymmetry": 0.18, "isotope": "17O", "quadrupole_coupling_size_MHz": 4.9, "highest_NQR_line_MHz": 1.46}, "O4": {"Vzz_1e21_V_per_m2": 8.51, "asymmetry": 0.65, "isotope": "17O", "quadrupole_coupling_size_MHz": 5.27, "highest_NQR_line_MHz": 1.48}, "O5": {"Vzz_1e21_V_per_m2": 8.33, "asymmetry": 0.37, "isotope": "17O", "quadrupole_coupling_size_MHz": 5.16, "highest_NQR_line_MHz": 1.51}, "O6": {"Vzz_1e21_V_per_m2": -5.1, "asymmetry": 0.92, "isotope": "17O", "quadrupole_coupling_size_MHz": 3.16, "highest_NQR_line_MHz": 0.846}, "O7": {"Vzz_1e21_V_per_m2": 8.25, "asymmetry": 0.14, "isotope": "17O", "quadrupole_coupling_size_MHz": 5.11, "highest_NQR_line_MHz": 1.53}, "O8": {"Vzz_1e21_V_per_m2": 8.05, "asymmetry": 0.35, "isotope": "17O", "quadrupole_coupling_size_MHz": 4.99, "highest_NQR_line_MHz": 1.46}, "O9": {"Vzz_1e21_V_per_m2": -2.98, "asymmetry": 0.45, "isotope": "17O", "quadrupole_coupling_size_MHz": 1.85, "highest_NQR_line_MHz": 0.534}, "O10": {"Vzz_1e21_V_per_m2": 9.09, "asymmetry": 0.2, "isotope": "17O", "quadrupole_coupling_size_MHz": 5.62, "highest_NQR_line_MHz": 1.67}}}, "structure": {"cell": {"a": 6.895, "b": 7.55, "c": 9.242, "alpha": 106.67, "beta": 94.27, "gamma": 112.28}, "sites": [["Bi", "2i", 0.1872, 0.6987, 0.6762], ["Bi", "2i", 0.3398, 0.1351, 0.5114], ["Bi", "2i", 0.4313, 0.7863, 0.0814], ["Cd", "1a", 0, 0, 0], ["P", "2i", 0.0553, 0.2655, 0.7649], ["P", "2i", 0.3396, 0.3889, 0.2496], ["O", "2i", 0.0575, 0.8008, 0.4055], ["O", "2i", 0.1009, 0.8312, 0.1397], ["O", "2i", 0.1205, 0.2382, 0.2636], ["O", "2i", 0.1486, 0.5003, 0.8347], ["O", "2i", 0.2335, 0.1883, 0.7602], ["O", "2i", 0.3205, 0.9088, 0.901], ["O", "2i", 0.3494, 0.3187, 0.0778], ["O", "2i", 0.3539, 0.6068, 0.307], ["O", "2i", 0.4471, 0.97, 0.6339], ["O", "2i", 0.4777, 0.62, 0.6495]], "relaxed_in": "r²SCAN", "starting_structure": "a guess, made by putting other elements into another crystal's structure, and relaxing or resizing it with learned potentials"}, "ground_state": {"method": "r²SCAN", "program": "dft", "energy_above_hull_meV_per_atom": 0, "magnetic_order": "none"}, "notes_on_the_results": {"notes": ["By Löwdin's projections, Bi1's p orbital along the axis of Vzz holds 0.65 electrons, and the two across it 0.48 each on average; Bi2's p orbital along the axis of Vzz holds 0.60 electrons, and the two across it 0.48 each on average; Bi3's p orbital along the axis of Vzz holds 0.53 electrons, and the two across it 0.47 each on average. These counts move charge from anions to cations, so they compare only between sites with like neighbours, and to about 0.03 electron. In our tests an imbalance of under 0.2 electron followed the gradient poorly.", "Where the asymmetry is near 1, Vzz's sign and axis say little.", "The remaining notes are on the crystal's structure and ground state.", "Without spin–orbit coupling, a wide gap in r²SCAN of an oxide of Bi is typically within about 10% of the measured edge of absorption."]}, "run_times": {"this_property": ["r²SCAN single point with electric field gradients (31 atoms, 100 k-points, 800 eV cutoff): 52 s on 16 vCPUs (Intel Xeon).", "r²SCAN single point (31 atoms, 100 k-points): 45 s on 16 vCPUs (Intel Xeon).", "Together these used 26 vCPU-minutes."]}}